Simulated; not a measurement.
{"property": "binding energies and charge levels of a defect pair", "host": "bixbyite In₂O₃", "formula": "In2O3", "space_group": "Ia-3", "defect": "Ge on a site of In next to Mo on a site of In", "symbol": "Ge_In–Mo_In", "method": "The defects' values and the gaps are calculated by DFT, and not measured. The main ones are the hybrid HSE06's, with PBE0's and r²SCAN's beside them where those were obtained. The program is the DFT code, a plane-wave PAW code, at 420 eV, with one mean-value k-point in each supercell. In every functional the cell is held at r²SCAN's lattice, and the host's sites and the distances between them are r²SCAN's. At each charge r²SCAN relaxed many starts in the small cell (sites, bonds made or broken, spins and random moves), and the best of those in the main cell. HSE06 then relaxed the best few at the charges that might be stable, with further starts where a carrier might settle on one atom. PBE0, whose gap is wider, relaxed HSE06's lowest states again. Charged cells have Kumagai and Oba's correction (Phys. Rev. B 89, 195205), by our own code, with the static permittivity. Band edges are the perfect crystal's in the same functional, a hybrid's from a coarse mesh plus r²SCAN's change to a fine one, and they aren't shifted to the measured gap. As a check of the size, r²SCAN's lowest structures were relaxed again in the large cell. There is no spin–orbit coupling, dispersion term or vibrational energy. Each run's spin is collinear and fixed. Open shells with no net spin were tried only on dangling bonds in a covalent crystal, or where some moments had turned over by themselves. Holes on separate anions were mostly tried only with parallel spins, so their net spin is undecided.", "known_error": "Against 60 measured levels of pairs, most of them in Si and none a deep one in an oxide, this method's HSE06 missed by 0.09 eV on average and by at most 0.42, so close levels or spins may be in the wrong order, and 14 of the 60 came out metastable or at or beyond a band's edge. Against 18 measured binding energies HSE06 missed by 0.21 eV on average and by at most 0.74, nearly always binding too strongly. Other functionals' values weren't checked against measurements. Levels in wide-gap oxides and nitrides are probably less sure, since they move with the share of exact exchange. The large cell moved about 95% of r²SCAN's levels and bindings by 0.09 eV or less, though it tends to move a layered host's further. Searching 61 defects again, with three times the random moves, found a lower state in HSE06 for 5 of them, by 0.2 to 0.5 eV, and at 7 of 183 stable charges.", "definitions": "The two parts are nearest neighbours of their kinds of site, and an interstitial lies beside its partner or on an atom beside it. A binding energy is the separate parts' energy less the pair's, so it's positive where they attract. At a fixed charge the parts share it in the cheapest way that their counted states allow, which may leave a hole (h⁺) or an electron (e⁻) to the crystal. At a given Fermi level each has its own stable charge, and electrons come and go at that level. A neutral defect is the lowest of its neutral state and its charged ones with their carriers given to the crystal, at the band's edge or self-trapped. Each charge has the lowest sites, shape and spin that were found for it, so a level may join states on unlike sites. Levels are thermodynamic. Stable charges, structures and unlabelled values are HSE06's. A level at or just beyond an edge is of a localised state, and may lie inside the real gap, above all where HSE06's is too narrow. Another functional's values are for the same charges, from its own valence band, and may lie outside its own gap. They're left out where no such state was obtained in it, or its lowest isn't counted. A state isn't counted if a carrier has over 30% of its weight spread on the far half of the atoms, so shallow, hydrogen-like levels are missing, and such a donor or acceptor shows as charged across the gap. Nor is one in which the host breaks down at an extreme charge, by joining its anions with more holes than the parts bring or by further atoms leaving their sites, though most that have a milder charge's shape do count, as do most pairs with v_O at +2. Such states weren't searched in full. A state's energy is its cell's less the perfect cell's, with its electrons exchanged at the valence band's top and no reservoir for its atoms. Its nearest atoms are in Å from its middle. An atom's moment is the spin in its share of the cell, which can be a neighbour's dangling bond's. A small v is a vacancy.", "band_gap_eV": {"HSE06": 2.6, "PBE0": 3.3, "r2SCAN": 1.66}, "binding_energies": {"at_fixed_charge": [{"reaction": "Ge_In(+1) + Mo_In(+3) → Ge_In–Mo_In(+4)", "binding_eV": {"HSE06": -0.69, "PBE0": -0.68, "r2SCAN": -0.74, "r2SCAN_in_the_large_cell": -0.75}}, {"reaction": "Ge_In(+1) + Mo_In(+2) → Ge_In–Mo_In(+3)", "binding_eV": {"HSE06": -0.48, "PBE0": -0.47, "r2SCAN": -0.52, "r2SCAN_in_the_large_cell": -0.51}}], "by_fermi_level_in_HSE06": [{"fermi_level": "the host's own trapped hole's", "reaction": "Ge_In(+1) + Mo_In(+3) → Ge_In–Mo_In(+4)", "binding_eV": {"HSE06": -0.69}}, {"fermi_level": "mid-gap", "reaction": "Ge_In(+1) + Mo_In(+3) → Ge_In–Mo_In(+4)", "binding_eV": {"HSE06": -0.69}}, {"fermi_level": "the conduction band's bottom", "reaction": "Ge_In(+1) + Mo_In(+1) → Ge_In–Mo_In(+3) + e⁻", "binding_eV": {"HSE06": -0.77}}], "between_neutral_defects_in_HSE06": {"binding_eV": {"HSE06": -0.77}, "with_their_carriers_in_the_crystal": ["Ge_In–Mo_In(+3)", "Ge_In(+1)", "Mo_In(+1)"]}, "further_apart_in_r2SCAN": {"charge": 4, "about": "Some pairings beyond nearest neighbours, on the nearest pair's kinds of site, each relaxed once at its spin, with no search. A negative energy means that it's bound more strongly.", "pairings": [{"sites_apart_Å": 5.08, "energy_above_the_nearest_pair_eV": {"r2SCAN": 0.28}}, {"sites_apart_Å": 5.08, "energy_above_the_nearest_pair_eV": {"r2SCAN": 0.48}}, {"sites_apart_Å": 5.13, "energy_above_the_nearest_pair_eV": {"r2SCAN": 0.29}}, {"sites_apart_Å": 5.13, "energy_above_the_nearest_pair_eV": {"r2SCAN": 0.32}}]}}, "stable_charges_in_HSE06": [4, 3], "charge_transition_levels": [{"transition": "(+4/+3)", "above_valence_band_eV": {"HSE06": 1.41, "PBE0": 1.77, "r2SCAN": 0.84, "r2SCAN_in_the_large_cell": 0.84}, "below_conduction_band_in_HSE06_eV": 1.2}], "parts_alone": {"Ge_In": {"stable_charges_in_HSE06": [1], "charge_transition_levels": []}, "Mo_In": {"stable_charges_in_HSE06": [3, 2, 1], "charge_transition_levels": [{"transition": "(+3/+2)", "above_valence_band_eV": {"HSE06": 1.62, "PBE0": 1.98, "r2SCAN": 1.06, "r2SCAN_in_the_large_cell": 1.08}, "below_conduction_band_in_HSE06_eV": 0.99}, {"transition": "(+2/+1)", "above_valence_band_eV": {"HSE06": 2.31, "PBE0": 2.69, "r2SCAN": 1.7, "r2SCAN_in_the_large_cell": 1.71}, "below_conduction_band_in_HSE06_eV": 0.29}]}}, "states": [{"method": "HSE06", "charge": 4, "stable_for_fermi_levels_eV": [0.0, 1.41], "net_spin_μB": 0, "structure": "One Ge lies on a 6-fold site of In, with 5 O at 1.80 to 2.04 Å. One Mo lies on a 6-fold site of In, with 6 O at 1.80 to 2.27 Å. Those two atoms are 3.56 Å apart.", "energy_eV": {"HSE06": 1941.332}, "of_which_Kumagai_Oba_correction_eV": 2.004, "nearest_atoms": ["Ge -0.09 -1.21 1.31", "Mo 0.09 1.21 -1.31", "O -1.31 0.69 -0.31", "O 1.25 -1.98 2.22", "O -0.72 2.53 -2.22", "O 1.09 2.44 -0.41", "O -0.82 0.12 2.36", "O 1.44 0.49 -2.36", "O -0.83 -2.12 -0.13", "O 1.08 -0.17 0.20", "O -1.32 -2.44 2.37", "O -1.03 -0.06 -2.71"], "next_state_found": {"method": "HSE06", "higher_by_eV": {"HSE06": 0.07}, "net_spin_μB": 0, "structure": "One Ge lies on a 6-fold site of In, with 5 O at 1.80 to 2.04 Å. One Mo lies on a 6-fold site of In, with 6 O at 1.78 to 2.32 Å. Those two atoms are 3.53 Å apart."}}, {"method": "HSE06", "charge": 3, "stable_for_fermi_levels_eV": [1.41, 2.6], "net_spin_μB": 1, "structure": "One Ge lies on a 6-fold site of In, with 5 O at 1.81 to 2.05 Å. One Mo lies on a 6-fold site of In, with 6 O at 1.82 to 2.26 Å. Those two atoms are 3.53 Å apart. Its largest moments, in μB, are 0.81 on Mo.", "energy_eV": {"HSE06": 1942.737}, "of_which_Kumagai_Oba_correction_eV": 1.114, "nearest_atoms": ["Ge -1.19 1.30 0.08", "Mo 1.19 -1.30 -0.08", "O -1.97 2.23 -1.26", "O 0.72 -0.28 1.35", "O 0.13 2.38 0.81", "O -2.12 -0.13 0.83", "O 0.54 -2.41 -1.48", "O -0.18 0.20 -1.08", "O 2.57 -2.26 0.86", "O 2.50 -0.40 -1.17", "O -2.42 2.37 1.32", "O -0.08 -2.70 1.03"], "next_state_found": {"method": "HSE06", "higher_by_eV": {"HSE06": 0.11}, "net_spin_μB": 1, "structure": "One Mo lies on a 6-fold site of In, with 6 O at 1.82 to 2.29 Å. One Ge lies on a 6-fold site of In, with 5 O at 1.82 to 1.92 Å. Those two atoms are 3.55 Å apart. Its largest moments, in μB, are 0.80 on Mo."}}, {"method": "HSE06", "charge": 2, "stable_for_fermi_levels_eV": null, "net_spin_μB": 0, "structure": "One Mo lies on a 6-fold site of In, with 6 O at 1.96 to 2.15 Å. One Ge lies on a 6-fold site of In, with 6 O at 1.94 to 2.04 Å. Those two atoms are 3.81 Å apart.", "energy_eV": {"HSE06": 1945.832}, "of_which_Kumagai_Oba_correction_eV": 0.467}], "search": {"charges_tried": [2, 3, 4, 5], "r2SCAN_relaxations_in_the_small_cell": 208, "r2SCAN_relaxations_in_the_main_cell": 23, "HSE06_relaxations": 10}, "host_crystal": {"lattice": "relaxed in r²SCAN", "primitive_cell_Å": ["5.0785 5.0785 5.0785", "5.0785 -5.0785 -5.0785", "-5.0785 5.0785 -5.0785"], "atoms_Å": ["In 0.0000 0.0000 0.0000", "In 0.0000 5.0785 0.0000", "In 0.0000 0.0000 -5.0785", "In 5.0785 0.0000 0.0000", "In -2.1945 5.0785 -2.5393", "In 7.2731 0.0000 -2.5393", "In 2.1945 0.0000 -2.5393", "In 2.8840 5.0785 -2.5393", "In 2.5393 2.8840 0.0000", "In 2.5393 2.1945 -5.0785", "In 7.6178 2.1945 0.0000", "In -2.5393 2.8840 -5.0785", "In 0.0000 2.5393 -7.2731", "In 5.0785 2.5393 2.1945", "In 5.0785 2.5393 -2.8840", "In 0.0000 2.5393 -2.1945", "O 0.9685 1.4232 -3.7361", "O 4.1100 3.6553 -1.3424", "O -0.9685 3.6553 -3.7361", "O 6.0471 1.4232 -1.3424", "O 0.9685 8.7339 -1.3424", "O 4.1100 -3.6553 -3.7361", "O -0.9685 6.5017 -1.3424", "O 6.0471 -1.4232 -3.7361", "O 1.3424 6.0471 -3.6553", "O 3.7361 -0.9685 -1.4232", "O 1.3424 4.1100 -1.4232", "O 3.7361 0.9685 -3.6553", "O 3.7361 6.0471 3.6553", "O 1.3424 -0.9685 -8.7339", "O 3.7361 4.1100 1.4232", "O 1.3424 0.9685 -6.5017", "O 1.4232 6.4210 0.9685", "O 3.6553 -1.3424 -6.0471", "O 3.6553 6.4210 -0.9685", "O 1.4232 -1.3424 -4.1100", "O 3.6553 3.7361 -4.1100", "O 1.4232 1.3424 -0.9685", "O 1.4232 3.7361 -6.0471", "O 3.6553 1.3424 0.9685"], "static_permittivity_in_r2SCAN_xx_yy_zz": [10.5, 10.5, 10.5], "supercells": {"small": {"atoms": 80, "nearest_image_Å": 10.2}, "main": {"atoms": 160, "nearest_image_Å": 14.4, "matrix": [[-1, 1, 0], [-1, -1, -2], [-1, -2, -1]], "k_point": [-0.02, 0.52, -0.25]}, "large": {"atoms": 320, "nearest_image_Å": 17.6}}}, "notes_on_the_results": {"notes_with_values_in_HSE06_unless_they_name_another_method": ["In HSE06 the host traps a hole by itself, 0.11 eV from the band's edge, so a further one that a defect holds no more than 0.05 eV deeper isn't counted."]}, "run_times": ["search of many r²SCAN relaxations, four at a time, in the small cell, 8 runs (80 atoms): 515 to 2,578 s each on 16 vCPUs (AMD EPYC).", "r²SCAN relaxation, in the main cell, 28 runs: 64 to 352 s each on 8 vCPUs (AMD EPYC).", "HSE06 band edges, in the primitive cell (40 atoms): 15 s on 32 vCPUs (AMD EPYC).", "r²SCAN band edges, in the primitive cell, 2 runs (40 atoms): 7 to 12 s each on 32 vCPUs (AMD EPYC).", "HSE06 relaxation, in the main cell, 11 runs: 6 to 19 s each on one H100.", "r²SCAN relaxation, in the large cell: 54 s on 32 vCPUs (AMD EPYC).", "r²SCAN relaxation, in the large cell, 2 runs: 8 to 12 s each on one H100.", "PBE0 relaxation, in the main cell, 3 runs: 7 to 12 s each on one H100.", "PBE0 band edges, in the primitive cell (40 atoms): 12 s on 32 vCPUs (AMD EPYC)."]}